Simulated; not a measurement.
{"formula": "ZrSiO4", "space_group": "I4_1/a", "property": "point defect", "of": {"defect": "O vacancy"}, "method": {"name": "DD-RSH-CAM supercell at one k-point, with the atoms held where r²SCAN left them after a search in PBEsol, and corrected for its size", "program": "VASP 6.6.1, with our DFT code for the band gap and the permittivities, and pydefect 0.10.1 for the correction", "known_error": "Seven anion vacancies' levels were 0.2 eV from measured ones on average."}, "notes": ["Charges from +2 to −2 were calculated, in a supercell of 96 atoms whose images lie 9.5 Å apart. There, at one mean-value k-point, away from Γ, VASP relaxed eight defect structures with PBEsol, and then, with r²SCAN, the best at each charge that the defect held. A relaxation stops, often at its first step in the second functional, once it is predicted to gain under 4 meV more in the first or 8 meV in the second, and that gain is counted. One that runs out of steps may have up to 50 meV left. The size correction (after Kumagai and Oba) uses a static permittivity of 13.6 to 15.6 by axis.", "The remaining notes are on the crystal's structure and ground state.", "The measured crystal that matches it was made under high pressure, and may be only metastable at normal pressure.", "A real form can lie above another if it is made at high pressure or temperature. DFT can also misrank two forms, as r²SCAN puts rutile above anatase, and hcp Co above bcc.", "The gap in r²SCAN is typically 20 to 30% too narrow, by our tests."], "caution": "Some of these results are doubtful; see the notes after them.", "structure": {"origin_choice": 2, "cell": {"a": 4.739, "c": 10.534}, "sites": [["Zr", "4a", 0, 0.25, 0.125], ["Si", "4b", 0, 0.25, 0.625], ["O", "16f", 0.1569, 0.0087, 0.2977]], "relaxed_in": "r²SCAN", "starting_structure": "a measured one from the Crystallography Open Database"}, "values": {"host_band_gap_eV": 7.31, "stable_charges": [2, 0, -1, -2], "transition_levels": [{"charges": "+2/0", "above_valence_band_eV": 4.77, "below_conduction_band_eV": 2.54}, {"charges": "0/-1", "above_valence_band_eV": 6.13, "below_conduction_band_eV": 1.18}, {"charges": "-1/-2", "above_valence_band_eV": 7.29, "below_conduction_band_eV": 0.02}]}, "ground_state": {"method": "r²SCAN", "program": "our DFT code", "energy_above_hull_meV_per_atom": 69, "magnetic_order": "none"}, "notes_on_the_results": {"notes": ["VASP then ran DD-RSH-CAM on five of the defect's structures and on the perfect cell, with the atoms held. Those are the states that were stable in r²SCAN or might become so, and the hybrid hasn't tested any other charge. The valence-band top is the perfect cell's highest level, moved by r²SCAN's step from its k-point to the true top, and the gap of 7.3 eV is DD-RSH-CAM's by our DFT code. DD-RSH-CAM's share of exact exchange falls from 100% at short range to 24% at long range, which is the inverse of the crystal's electronic permittivity, and is half way between at 0.3 Å. Where a band edge is made of d levels whose shell isn't full, DD-RSH-CAM's gap can be far too wide: by 1 to 3 eV in the monoxides from MnO to NiO (Liu et al., 2020, J. Phys.: Condens. Matter 32, 015502). In our tests it is 0.7 eV too wide in TiO₂, whose shell is empty, and in LiCoO₂, whose cobalt has no moment, it is 6.5 eV where HSE06 gives 4.2.", "As the Fermi level rises through the gap, the defect's charge goes from +2 to 0, then −1, then −2. (+2/0) lies 4.77 eV above the valence-band top and 2.54 eV below the conduction-band bottom. It takes more than one electron at once (negative U), and there the charge +1 lies 0.19 eV higher. (0/−1) lies 6.13 eV above the valence-band top and 1.18 eV below the conduction-band bottom. (−1/−2) lies 7.29 eV above the valence-band top and 0.02 eV below the conduction-band bottom.", "Counting from the valence-band top, the study from r²SCAN's energies, in HSE06's gap of 6.0 eV, has (+2/0) at 3.77 eV; (0/−1) at 5.28 eV; (−1/−2) at 5.97 eV. That puts (+2/0) 2.21 eV, (0/−1) 0.70 eV and (−1/−2) 0.01 eV below HSE06's conduction-band bottom.", "At a charge of +2, its nearest Si (at first 1.65 Å away) moves about 0.85 Å outwards. At a charge of 0, its nearest Si (at first 1.65 Å away) moves about 0.2 Å inwards. At a charge of −1, with one unpaired electron and 77% of the atoms' spin on one Zr, its nearest Si (at first 1.65 Å away) moves about 0.2 Å inwards. At a charge of −2, its nearest Si (at first 1.65 Å away) moves about 0.2 Å inwards.", "At a charge of −2, DD-RSH-CAM leaves a force of 0.9 eV/Å, net of any in the perfect cell, on an atom, so that state might gain up to some tenths of an eV by relaxing.", "That near the conduction-band bottom, and at so high a charge, (−1/−2) may not lie in the gap at all, given the error of the correction for the cell's size.", "In the study in r²SCAN, the last electron at a charge of −1 and −2 is bound hardly more deeply, if at all, than one that traps itself in the perfect crystal, which gains 0.70 eV with its self-interaction avoided. So it may belong or pass to the host, and those charges may not be stable.", "The remaining notes are on the crystal's structure and ground state.", "The crystal lies 69 meV per atom above another structure of this formula, a measured one (COD 9005518) in space group I4_1/amd."]}, "run_times": {"this_property": ["Our DFT code, r²SCAN DFPT permittivity and Born charges with their ground state (12 atoms, 75 k-points, further k-points of its own for the field's response): 6 s on 16 vCPUs (AMD EPYC).", "Our DFT code, RPA@r²SCAN dielectric matrix at one q-point with its ground state (12 atoms, 9 k-points, 1,062 empty bands, 150 eV screening cutoff): 14 s on 16 vCPUs (AMD EPYC).", "Our DFT code, DD-RSH-CAM single point (12 atoms, 4×4×4 k-mesh): 16 s on 16 vCPUs (AMD EPYC).", "Our DFT code, DD-RSH-CAM's screened stand-in single point with band energies (12 atoms, 4×4×4 k-mesh, bands at 2 k-points): 31 s on 16 vCPUs (AMD EPYC).", "Our DFT code, r²SCAN single point (12 atoms, 75 k-points): 5 s on 4 vCPUs (AMD EPYC).", "Our DFT code, HSE06 single point with band energies (12 atoms, 4×4×4 k-mesh, bands at 2 k-points): 21 s on 16 vCPUs (AMD EPYC).", "Our DFT code, r²SCAN single point with band energies (12 atoms, 147 k-points, bands at 4 k-points): 6 s on 4 vCPUs (AMD EPYC).", "Our DFT code, r²SCAN DFPT Γ-point phonons, permittivity and Born charges with their ground state (12 atoms, 75 k-points, further k-points of its own for the field's response): 12 s on 16 vCPUs (AMD EPYC).", "pydefect, finite-size charge corrections, 15 runs: 2 to 4 s each on 4 vCPUs (AMD EPYC), summing to 42 s.", "Its runs, timed or not, include those on the perfect crystal, and the semilocal search for the defect's structures."]}}